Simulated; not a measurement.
{"formula": "NaAlTeS", "space_group": "Cc", "property": "electric field gradients and quadrupole couplings", "method": {"name": "r²SCAN+rVV10", "program": "dft", "known_error": "In our tests on 74 crystals, 83 quadrupole couplings of various elements lay typically 10% from the measured ones, and within 25% four times in five, though small ones can be far off."}, "notes": ["The gradients are for atoms at rest. Vzz is the tensor's principal value of largest size. A coupling is the size of eQVzz/h, for the isotope's tabulated quadrupole moment Q (Stone, IAEA, INDC(NDS)-0833, 2021).", "Spin–orbit coupling is left out, which can move the gradients at and beside Te. In our tests it moved some heavy elements' by next to nothing, and Bi's in Bi₂Se₃ by over half.", "The remaining notes are on the crystal's structure and ground state.", "The gap in r²SCAN+rVV10 is typically 20 to 30% too narrow, by our tests."], "caution": "Some of these results are doubtful; see the notes after them.", "structure": {"cell": {"a": 9.289, "b": 9.809, "c": 6.311, "beta": 131.45}, "sites": [["Na", "4a", 0, 0.1434, 0], ["Al", "4a", 0.0272, 0.3913, 0.4533], ["Te", "4a", 0.1652, 0.152, 0.6925], ["S", "4a", 0.1122, 0.4122, 0.1933]], "relaxed_in": "r²SCAN+rVV10", "starting_structure": "a calculated one from the Open Quantum Materials Database"}, "values": {"sites": {"Na": {"Vzz_1e21_V_per_m2": 0.74, "asymmetry": 0.74, "isotope": "23Na", "quadrupole_coupling_size_MHz": 1.87, "highest_NQR_line_MHz": 1.02}, "Al": {"Vzz_1e21_V_per_m2": 1.63, "asymmetry": 0.16, "Vzz_axis": "at 75° to its shortest bond (to S)", "isotope": "27Al", "quadrupole_coupling_size_MHz": 5.78, "highest_NQR_line_MHz": 1.72}, "Te": {"Vzz_1e21_V_per_m2": 23.8, "asymmetry": 0.88}, "S": {"Vzz_1e21_V_per_m2": 6.05, "asymmetry": 0.87, "isotope": "33S", "quadrupole_coupling_size_MHz": 10.1, "highest_NQR_line_MHz": 5.68}}}, "ground_state": {"method": "r²SCAN+rVV10", "program": "dft", "energy_above_hull_meV_per_atom": 14, "magnetic_order": "none"}, "notes_on_the_results": {"notes": ["By Löwdin's projections, Al's p orbital along the axis of Vzz holds 0.58 electrons, and the two across it 0.58 each on average. These counts move charge from anions to cations, so they compare only between sites with like neighbours, and to about 0.03 electron. In our tests an imbalance of under 0.2 electron followed the gradient poorly.", "Where the asymmetry is near 1, Vzz's sign and axis say little."]}, "run_times": {"this_property": ["r²SCAN+rVV10 single point with electric field gradients (8 atoms, 180 k-points): 44 s on 4 vCPUs (Intel Xeon).", "r²SCAN+rVV10 single point (8 atoms, 180 k-points): 35 s on 4 vCPUs (Intel Xeon).", "Together these used 5.3 vCPU-minutes."]}}